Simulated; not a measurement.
{"formula": "SrAuF6", "space_group": "C2/m", "property": "refractive index and optical absorption", "method": {"name": "r²SCAN by independent particles, moved to HSE06's gap, without excitons, local fields, phonons or spin–orbit coupling", "program": "dft", "known_error": "We have no test on magnets, and in our tests on 54 other crystals with direct gaps over 1.2 eV, it missed the refractive index measured below the gap by 3% on average."}, "notes": ["The onsets share the error of HSE06's gap. We have no test on such magnets, and in our tests on 44 magnetic insulators of 3d metals HSE06 missed the measured gap by 0.7 eV on average.", "The remaining notes are on the crystal's structure and ground state.", "r²SCAN can choose the wrong magnetic order, or give one to a crystal that really has none."], "caution": "Some of these results are doubtful; see the notes after them.", "values": {"refractive_index_at_long_wavelengths": 1.84, "electronic_permittivity": 3.37, "refractive_index_at_589_nm": 2.06, "refractive_index_at_589_nm_by_polarisation": {"at 16° from a": 1.78, "along b": 1.94, "at 35° from c": 2.39}, "birefringence_at_long_wavelengths": 0.283, "birefringence_at_589_nm": 0.614, "abbe_number": null, "onset_of_direct_absorption_at_1_per_μm_eV": 2.31, "onset_above_band_gap_eV": 0.08, "onset_of_direct_absorption_at_10_per_μm_eV": 2.48, "direct_absorption_at_589_nm_per_μm": 0, "efficiency_of_an_ideal_solar_cell_0.5_μm_thick_by_direct_absorption_percent": 13.7}, "structure": {"cell": {"a": 6.423, "b": 6.514, "c": 5.766, "beta": 109.18}, "sites": [["Sr", "2a", 0, 0, 0], ["Au", "2d", 0, 0.5, 0.5], ["F", "4i", 0.1987, 0, 0.4862], ["F", "8j", 0.1115, 0.3037, 0.7945]], "relaxed_in": "r²SCAN", "starting_structure": "a calculated one from the Alexandria database"}, "ground_state": {"method": "r²SCAN", "program": "dft", "energy_above_hull_meV_per_atom": 39, "magnetic_order": "antiferromagnetic"}, "notes_on_the_results": {"notes": ["Every transition is moved up by 1.38 eV, which makes the least direct gap 2.31 eV, as in HSE06. The band gap in HSE06 is 2.23 eV, and without phonons nothing is absorbed between the two.", "The transition across r²SCAN's least direct gap is forbidden or nearly so: its Kane energy 2|p|²/m is under 0.01 eV. No transition at that point up to 3.0 eV higher has a mean Kane energy of 1 eV.", "Some polarisation reaches 1 per μm at 2.31 eV, but from 3.25 to 4.04 eV none does, and only at 4.36 eV do they all. The first polarisation lies nearly perpendicular to the ab plane and the last along a, 88° apart. In between, the strongest absorption falls back to 0.00 per μm, at 3.41 eV.", "Up to 9 eV, the mean ε₂, smoothed by 0.1 eV, has peaks of 3.7 at 2.6 eV, 3.8 at 5.3 eV and 4.0 at 6.9 eV.", "The mean index rises by 0.6427 from 656 to 486 nm, for an Abbe number of 1.6, which doesn't count, since the crystal absorbs at or near those wavelengths.", "Sunlight (AM1.5G) offers 10.1 mA/cm² above the band gap of 2.23 eV, of which a film 500 nm thick on a mirror, with no reflection at its front, absorbs 7.7 by direct transitions. With only the radiative loss of a perfect absorber with that gap, a film's efficiency would be 13.7%. That is as uncertain as the absorption near the edge.", "The shift exceeds the gap that it corrects, so the strength of the absorption near the edge is uncertain. Where that absorption is strong, the index is uncertain too, even at long wavelengths. In a magnet one shift for all transitions is crude, and those within an ion's own shell, which colour many such crystals, are missing. If p, d or f levels of Au form a band edge, spin–orbit coupling mixes them, which can brighten a weak or forbidden transition, though not one that parity forbids, and can shrink the spread between polarisations.", "A weaker band lies below the main absorption, and the onset at 1 per μm may be either's.", "The remaining notes are on the crystal's structure and ground state.", "Without a U, the gap in r²SCAN of a compound with moments on an open d shell can be several times too narrow."]}, "run_times": {"this_property": ["HSE06 single point with band energies (16 atoms, 48 k-points, bands at 8 k-points, spin-polarised): 32 s on 16 vCPUs (AMD EPYC).", "r²SCAN single point with independent-particle optics (16 atoms, 192 k-points, 130 bands, k·p interpolation between the k-points, spin-polarised): 45 s on 16 vCPUs (AMD EPYC).", "r²SCAN single point with independent-particle optics (16 atoms, 192 k-points, 1 k-point for the optics, 32 empty bands, spin-polarised): 16 s on 16 vCPUs (AMD EPYC).", "Together these used 25 vCPU-minutes."]}}